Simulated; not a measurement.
{"formula": "KNa2P3O6N3H3·2H2O", "space_group": "P-1", "property": "Bader charges", "method": {"name": "r²SCAN, with Bader's analysis of the density", "program": "our DFT code", "known_error": "In our tests on over 100 crystals, our DFT code's and VASP's mean charges of an element differed by 0.01 e in the median, and by about 0.3 e at most, in perchlorates, where our DFT code's match a calculation with all the electrons."}, "notes": ["Sites are numbered by element in the order of the structure's list, and are given only where an element's atoms differ by 0.05 e or more.", "A Bader charge is not an oxidation state: in a salt it's usually smaller, and in an alloy it also counts how the atoms share the space.", "Our own script averages the atoms' charges, and gives any maximum of the density on a bond between two like atoms of a non-metal or metalloid to those atoms.", "The remaining notes are on the crystal's structure and ground state.", "The gap in r²SCAN is typically 20 to 30% too narrow, by our tests."], "values": {"mean_charges_e": {"K": 0.9, "Na": 0.9, "P": 3.75, "O": -1.49, "N": -1.95, "H": 0.55}, "charges_of_unlike_sites_e": {"O1": -1.56, "O2": -1.58, "O3": -1.56, "O4": -1.56, "O5": -1.29, "O6": -1.58, "O7": -1.57, "O8": -1.26, "N1": -1.97, "N2": -1.92, "N3": -1.97, "H1": 0.43, "H2": 0.48, "H3": 0.64, "H4": 0.6, "H5": 0.49, "H6": 0.6, "H7": 0.63}, "mean_basin_volumes_Å3": {"K": 20.8, "Na": 8.3, "P": 3.2, "O": 17.9, "N": 15.6, "H": 2.2}}, "structure": {"cell": {"a": 7.904, "b": 7.984, "c": 8.479, "alpha": 76.31, "beta": 83.3, "gamma": 77.03}, "sites": [["K", "2i", 0.1199, 0.214, 0.4502], ["Na", "2i", 0.3508, 0.3477, 0.0055], ["Na", "2i", 0.4277, 0.4863, 0.3342], ["P", "2i", 0.0518, 0.6643, 0.151], ["P", "2i", 0.2493, 0.7904, 0.8449], ["P", "2i", 0.2883, 0.9111, 0.1398], ["O", "2i", 0.1399, 0.3226, 0.8024], ["O", "2i", 0.1781, 0.4961, 0.2089], ["O", "2i", 0.1968, 0.8813, 0.6748], ["O", "2i", 0.2605, 0.0892, 0.1794], ["O", "2i", 0.269, 0.5568, 0.5647], ["O", "2i", 0.4004, 0.6371, 0.8659], ["O", "2i", 0.4446, 0.7722, 0.1964], ["O", "2i", 0.4531, 0.1959, 0.5109], ["N", "2i", 0.0737, 0.7194, 0.9468], ["N", "2i", 0.1091, 0.8272, 0.2182], ["N", "2i", 0.2875, 0.9416, 0.9364], ["H", "2i", 0.0048, 0.927, 0.2264], ["H", "2i", 0.0416, 0.2149, 0.1026], ["H", "2i", 0.2218, 0.4769, 0.658], ["H", "2i", 0.2457, 0.6717, 0.5924], ["H", "2i", 0.2573, 0.0702, 0.8759], ["H", "2i", 0.4439, 0.8707, 0.5368], ["H", "2i", 0.4838, 0.1976, 0.6192]], "relaxed_in": "r²SCAN", "starting_structure": "a calculated one from the Materials Project"}, "ground_state": {"method": "r²SCAN", "program": "our DFT code", "energy_above_hull_meV_per_atom": 62, "magnetic_order": "none"}, "run_times": {"this_property": ["Our DFT code, r²SCAN single point with Bader charges (48 atoms, 80 k-points): 44 s on 16 vCPUs (AMD EPYC)."]}}